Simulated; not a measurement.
{"formula": "AlP", "space_group": "F-43m", "property": "point defect", "of": {"defect": "interstitial H"}, "method": {"name": "r²SCAN supercell at one k-point, searched from several starting structures in PBEsol, corrected for its size, and set against HSE06's band edges, with the energies of the states that are stable or nearly so from a larger supercell of 128 atoms", "program": "VASP 6.6.1, with our DFT code for the band edges and the permittivity, and pydefect 0.10.1 for the correction", "known_error": "Hydrogen's levels were 0.07 eV from measured ones on average in eight semiconductors; formation energies were 0.5 eV off for Schottky and Frenkel pairs, nearly all in halides, and a like calculation of neutral oxygen vacancies was 0.8 eV off; those tests had no larger supercell."}, "notes": ["Charges from +1 to −1 were calculated, in a supercell of 54 atoms whose images lie 11.6 Å apart. There, at one mean-value k-point, away from Γ, VASP relaxed eleven defect structures with PBEsol, and then, with r²SCAN, the best at each charge that the defect held. A relaxation stops, often at its first step in the second functional, once it is predicted to gain under 4 meV more in the first or 8 meV in the second, and that gain is counted. One that runs out of steps may have up to 50 meV left. The size correction (after Kumagai and Oba) uses a static permittivity of 9.5.", "H₂ is taken as no richer than at 1000 K and 1 bar, and all else is at 0 K.", "Only the nearest neighbours are listed, so longer bonds may be left out.", "The remaining notes are on the crystal's structure and ground state.", "The gap in r²SCAN is typically 20 to 30% too narrow, by our tests."], "values": {"host_band_gap_eV": 2.29, "stable_charges": [1, -1], "transition_levels": [{"charges": "+1/-1", "above_valence_band_eV": 1.42, "below_conduction_band_eV": 0.87}], "formation_energy_with_fermi_level_at_valence_band_top_eV": {"+1": 0.78, "-1": 3.61}, "formation_energy_with_fermi_level_in_mid_gap_eV": 1.92, "growth_for_these_energies": {"favours_the_defect": "most", "chemical_potentials_from_elements_at_0_K_eV": {"H": -0.71}, "in_equilibrium_with": ["H₂ gas at 1000 K and 1 bar"]}}, "structure": {"cell": {"a": 5.479}, "sites": [["Al", "4a", 0, 0, 0], ["P", "4c", 0.25, 0.25, 0.25]], "relaxed_in": "r²SCAN", "starting_structure": "a measured one from the Crystallography Open Database"}, "ground_state": {"method": "r²SCAN", "program": "our DFT code", "energy_above_hull_meV_per_atom": 0, "magnetic_order": "none"}, "notes_on_the_results": {"notes": ["Aligned by the mean electrostatic potential, HSE06's valence-band top lies 0.32 eV below r²SCAN's, and its conduction-band bottom 0.04 eV above r²SCAN's, whose gap is 1.93 eV with the supercell's settings. Unless it is said below, a deep level stays put while those edges move, so its depth changes by that edge's shift.", "With r²SCAN, VASP also relaxed the states that are stable or nearly so in a larger supercell, of 128 atoms whose images lie 15.5 Å apart, and corrected them likewise. That changed their energies by −0.02 eV at +1, −0.01 eV at 0, +0.09 eV at 0 with the electron trapped, +0.06 eV at 0 with the electron trapped in another way and −0.04 eV at −1. The results include those changes, while the structures, the relaxation that follows a capture and any other state's energy are the first cell's. Counting from the valence-band top, the first cell alone gave (+1/−1) at 1.43 eV.", "The level (+1/−1) takes more than one electron at once (negative U), and there the charge 0 lies 0.44 eV higher with its electron self-trapped (and its self-interaction taken out).", "At a charge of +1, it has 1 P at 1.40 Å. At a charge of −1, it has 2 Al at 1.90 to 2.00 Å.", "The following capture's numbers are only for information, and aren't settled, since one of its two states is never stable. At a charge of 0 the defect can capture a hole from the valence-band top, which frees 1.86 eV. The atoms then move, by 1.7 amu^½ Å in mass-weighted distance, and give 0.46 eV to phonons, so the emission peaks at 1.40 eV. Of that relaxation, 0.07 eV is the correction for the cell's size, mostly for the ions' polarisation beyond it. The motion and its forces are only those within the cell. By the forces that set off that motion, the phonons' mean energy is 180 meV, and so the Huang–Rhys factor is 2.5. That makes the band 0.68 eV wide at half its height in the cold, and 0.68 eV at 300 K. The two states' parabolas cross 1.1 eV up, which is the classical barrier to capture without light. Any error in HSE06's gap passes into these energies. This capture is at the level (+1/0), 1.86 eV above the valence-band top and 0.43 eV below the conduction-band bottom. That isn't among the levels above, since the state at a charge of 0 misses being stable by 0.44 eV where it comes nearest. In that state the electron traps itself. 43% of its orbital is on one P, with 20% on one Al and 10% on one H nearby. The P's bond to H, of 1.40 Å, lengthens by 0.19 Å, and its 3 bonds to Al, of 2.38 to 2.41 Å, shorten by between 0.04 and 0.08 Å. The P moves 0.20 Å relative to those neighbours.", "With the Fermi level at the valence-band top, the formation energy is 2.64 eV at a charge of 0. By these runs that charge is never stable."]}, "run_times": {"this_property": ["Our DFT code, r²SCAN single point (2 atoms, 6×6×6 k-mesh): 3 s on 4 vCPUs (Intel Xeon).", "Our DFT code, HSE06 single point with band energies (2 atoms, 6×6×6 k-mesh, bands at 2 k-points): 7 s on 16 vCPUs (Intel Xeon).", "Our DFT code, r²SCAN single point with band energies (2 atoms, 432 k-points, bands at 4 k-points): 3 s on 4 vCPUs (Intel Xeon).", "Our DFT code, r²SCAN DFPT Γ-point phonons, permittivity and Born charges with their ground state (2 atoms, 6×6×6 k-mesh, 6×6×6 k-mesh for the density and further k-points of its own for the field's response): 7 s on 4 vCPUs (Intel Xeon).", "pydefect, finite-size charge corrections, 21 runs: 2 to 3 s each on 4 vCPUs (Intel Xeon), summing to 45 s.", "Its runs, timed or not, include those on the perfect crystal, and any on an element, but not those behind its hull of competing phases."]}}